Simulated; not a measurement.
{"formula": "C16H10N4", "space_group": "P-1", "property": "band gap under pressure", "method": {"name": "r²SCAN+rVV10, from cells of slightly less and more volume with the shape and atoms relaxed, at 0 K", "program": "dft", "known_error": "In our tests of r²SCAN on nine mostly stiff crystals without moments, the gap's dE/d ln V was on average 1.0 eV from the measured one and its dE/dP 7 meV per GPa, though a soft crystal's error per GPa can be many times that."}, "notes": ["Its molecules, chains or layers are only weakly bound to one another, so the modulus, and any slope per GPa, is rough."], "caution": "The crystal's structure or ground state is in some doubt; see the notes after the results.", "values": {"gap_slope_with_pressure_meV_per_GPa": -86.5, "gap_slope_with_log_volume_eV": 1.01, "least_direct_gap_slope_with_log_volume_eV": 1.01, "hydrostatic_bulk_modulus_GPa": 11.6}, "structure": {"cell": {"a": 3.793, "b": 8.28, "c": 9.179, "alpha": 99.14, "beta": 89.8, "gamma": 103.14}, "sites": [["C", "2i", 0.012, 0.0182, 0.1516], ["C", "2i", 0.2181, 0.1255, 0.935], ["C", "2i", 0.2322, 0.1446, 0.0887], ["C", "2i", 0.271, 0.1401, 0.6885], ["C", "2i", 0.2487, 0.5618, 0.2908], ["C", "2i", 0.399, 0.2269, 0.8318], ["C", "2i", 0.3543, 0.6199, 0.1595], ["C", "2i", 0.3897, 0.6584, 0.425], ["H", "2i", 0.1262, 0.082, 0.3884], ["H", "2i", 0.0567, 0.4427, 0.2895], ["H", "2i", 0.2486, 0.5467, 0.0538], ["H", "2i", 0.308, 0.6142, 0.5278], ["H", "2i", 0.4103, 0.2519, 0.1551], ["N", "2i", 0.0291, 0.9939, 0.7001], ["N", "2i", 0.371, 0.1935, 0.562]], "relaxed_in": "r²SCAN+rVV10", "starting_structure": "a measured one from the Crystallography Open Database"}, "ground_state": {"method": "r²SCAN+rVV10", "program": "dft", "energy_above_hull_meV_per_atom": 167, "band_gap_eV": 1.93, "magnetic_order": "none"}, "notes_on_the_results": {"notes": ["With 2% less and more volume (steps of 0.02 in ln V), and the shape and atoms relaxed, the pressure changes by +0.25 and −0.21 GPa, which is a bulk modulus of 11.6 GPa. Each 1% of volume changes a by 0.49%, b by 0.54% and c by −0.03%, and the angles too.", "The r²SCAN+rVV10 gap changes by −20 meV when squeezed and by +20 meV when stretched, so dE/d ln V is 1.01 eV and dE/dP is −86.5 meV per GPa.", "The gap stays direct, so the least direct gap has nearly the same slope.", "The remaining notes are on the crystal's structure and ground state.", "Its volume ends 6% smaller and its cell's a ends 8% shorter than in the measured structure from which it began. The calculation leaves out thermal and zero-point expansion.", "In our tests on crystals of molecules, so narrow a gap in r²SCAN+rVV10 was typically 25 to 40% narrower than HSE06's, which may itself be too narrow."]}, "run_times": {"this_property": ["r²SCAN+rVV10 relaxation in a fixed cell, 11 runs (30 atoms, 144 k-points): from 7 s (1 step) to 48 s (7 steps) on 16 vCPUs, summing to 4.5 min.", "r²SCAN+rVV10 single point with band energies, 3 runs (30 atoms, 36 k-points, bands at 62 k-points): 7 to 8 s each on 16 vCPUs (Intel Xeon), summing to 23 s.", "Together these used 79 vCPU-minutes."]}}